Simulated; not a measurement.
{"formula": "NbZn2", "space_group": "P6_3/mmc", "property": "electric field gradients and quadrupole couplings", "method": {"name": "r²SCAN", "program": "dft", "known_error": "In our tests on 74 crystals, 83 quadrupole couplings of various elements lay typically 10% from the measured ones, and within 25% four times in five, though small ones can be far off."}, "notes": ["The gradients are for atoms at rest. Vzz is the tensor's principal value of largest size. A coupling is the size of eQVzz/h, for the isotope's tabulated quadrupole moment Q (Stone, IAEA, INDC(NDS)-0833, 2021). A site's number counts its element's sites in the structure's order."], "caution": "Some of these results are doubtful; see the notes after them.", "structure": {"cell": {"a": 5.018, "c": 16.219}, "sites": [["Nb", "4e", 0, 0, 0.0909], ["Nb", "4f", "1/3", "2/3", 0.1568], ["Zn", "4f", "1/3", "2/3", 0.6268], ["Zn", "6g", 0.5, 0, 0], ["Zn", "6h", 0.8393, 0.6786, 0.25]], "relaxed_in": "r²SCAN", "starting_structure": "a measured one from the Crystallography Open Database"}, "values": {"sites": {"Nb1": {"Vzz_1e21_V_per_m2": -1.29, "asymmetry": 0.0, "Vzz_axis": "along c (towards a neighbouring Nb)", "isotope": "93Nb", "quadrupole_coupling_size_MHz": 10.0, "highest_NQR_line_MHz": 1.67}, "Nb2": {"Vzz_1e21_V_per_m2": 0.34, "asymmetry": 0.0, "Vzz_axis": "along c (towards a neighbouring Nb)", "isotope": "93Nb", "quadrupole_coupling_size_MHz": 2.59, "highest_NQR_line_MHz": 0.432}, "Zn1": {"Vzz_1e21_V_per_m2": 4.55, "asymmetry": 0.0, "isotope": "67Zn", "quadrupole_coupling_size_MHz": 13.4, "highest_NQR_line_MHz": 4.03}, "Zn2": {"Vzz_1e21_V_per_m2": 5.66, "asymmetry": 0.17, "isotope": "67Zn", "quadrupole_coupling_size_MHz": 16.7, "highest_NQR_line_MHz": 4.98}, "Zn3": {"Vzz_1e21_V_per_m2": 4.7, "asymmetry": 0.1, "isotope": "67Zn", "quadrupole_coupling_size_MHz": 13.9, "highest_NQR_line_MHz": 4.15}}}, "ground_state": {"method": "r²SCAN", "program": "dft", "energy_above_hull_meV_per_atom": 0, "magnetic_order": "none"}, "notes_on_the_results": {"notes": ["At Nb2, a coarser mesh of k-points changes the gradient by 9%.", "By Löwdin's projections, Nb1's d orbitals hold 4.82 electrons, and dxy + dx²−y² − (dxz + dyz)/2 − dz² is −0.03, with z along the axis of Vzz; Nb2's d orbitals hold 4.84 electrons, and dxy + dx²−y² − (dxz + dyz)/2 − dz² is 0.00, with z along the axis of Vzz. These counts move charge from anions to cations, so they compare only between sites with like neighbours, and to about 0.03 electron. A positive imbalance makes Vzz more positive, but uneven p orbitals, which aren't counted, often outweigh it.", "At Zn1, Zn2 and Zn3, a coarser mesh of k-points may change the gradient by up to a quarter, or by 0.04 × 10²¹ V/m² where it is small."]}, "run_times": {"this_property": ["r²SCAN single point with electric field gradients, 2 runs (24 atoms): 11 s (300 k-points) and 49 s (676 k-points) on 16 vCPUs.", "r²SCAN single point (24 atoms, 300 k-points): 16 s on 16 vCPUs (AMD EPYC).", "Together these used 20 vCPU-minutes."]}}